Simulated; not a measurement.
{"formula": "CaFeSi2O6", "space_group": "C2/c", "property": "relaxed structure and ground state", "method": {"name": "MS2", "program": "VASP 6.6.1", "in_general": "The crystal is relaxed with density functional theory in VASP, a plane-wave PAW code, using MS2, a meta-GGA functional, with spin. DFT starts from a learned potential's guess (PET-MAD or PET-OMat) where that lies near the starting structure, and from the starting structure too where the guess goes far. A few collinear magnetic orders are tried wherever a moment survives, and the relaxation keeps the starting symmetry unless such an order lowers it. All this is at 0 K, for perfectly ordered crystals, without zero-point energy, spin–orbit coupling, a Hubbard U or long-range dispersion forces. VASP gives the energies, forces and stresses, and our own optimiser moves the atoms and the cell, with the stress corrected for the finite cutoff. In our tests, runs on one structure settled in states up to 0.17 eV per atom apart, and volumes were up to 8% too small."}, "values": {"volume_Å3_per_atom": 10.62, "density_g_per_cm3": 3.88, "formation_energy_eV_per_atom": -2.6, "band_gap_eV": 2.47, "least_direct_gap_eV": 2.49, "magnetic_order": "none"}, "structure": {"cell": {"a": 9.692, "b": 8.789, "c": 5.196, "beta": 106.25}, "sites": [["Ca", "4e", 0, 0.2064, 0.25], ["Fe", "4e", 0, 0.5892, 0.25], ["Si", "8f", 0.2127, 0.0933, 0.7777], ["O", "8f", 0.1143, 0.418, 0.1398], ["O", "8f", 0.1415, 0.2549, 0.6868], ["O", "8f", 0.1459, 0.0183, 0.0096]], "relaxed_in": "MS2", "starting_structure": "a measured one from the Crystallography Open Database", "before_relaxation": {"space_group": "C2/c", "cell": {"a": 9.845, "b": 9.029, "c": 5.245, "beta": 104.78}, "sites": [["Ca", "4e", 0, 0.1997, 0.25], ["Fe", "4e", 0, 0.5925, 0.25], ["Si", "8f", 0.2122, 0.0924, 0.7675], ["O", "8f", 0.1196, 0.4099, 0.1523], ["O", "8f", 0.1372, 0.2464, 0.6768], ["O", "8f", 0.1499, 0.0197, 0.0074]]}}, "measured": ["Measured at 298 K: a = 9.845 Å, b = 9.029 Å, c = 5.245 Å and β = 104.78° (Redhammer, American Mineralogist, 2006; COD 9010072). The relaxed volume is 5.7% smaller. In the measured cell, the relaxed fractional coordinates put every atom within 0.11 Å of its measured place."], "notes_on_the_results": {"notes": ["Relaxed CaFeSi₂O₆: space group C2/c, 20 atoms in the primitive cell, 10.62 Å³ per atom, 3.88 g/cm³", "Neighbours: Ca has 8 O at 2.32 to 2.70 Å. Fe has 6 O (2 at 2.02, 2 at 2.03 and 2 at 2.04 Å) [FeO₆ octahedron, angles 83 to 95°]. Si has 4 O at 1.59 to 1.68 Å [SiO₄ tetrahedron, angles 103 to 118°]. O1 has 1 Si at 1.61 Å, 2 Fe at 2.02 and 2.04 Å and 1 Ca at 2.32 Å. O2 has 1 Si at 1.59 Å, 1 Fe at 2.03 Å (Si–O–Fe 144°) and 1 Ca at 2.34 Å. O3 has 2 Si at 1.66 and 1.68 Å (134° apart) and 2 Ca at 2.58 and 2.70 Å. The shortest Fe–Fe distance is 3.03 Å, Si–Si 3.07 Å, Ca–Si 3.10 Å, Fe–Si 3.15 Å and Ca–Fe 3.16 Å.", "Formation energy: −2.600 eV per atom, from fcc Ca (space group Fm-3m), ferromagnetic bcc Fe (space group Im-3m), Si (space group Fd-3m) and O₂ molecules.", "Magnetism: no moments.", "This is the lowest state found from 11 collinear starts. On the structure relaxed from parallel spins, rougher runs with fewer k-points give the states these energies in meV per Fe, by the share of Fe–Fe pairs that are opposed: parallel (3.4 μB on Fe), 0; none at 3.08 Å and all at 5.74 Å (3.4 μB on Fe), +0.1; half at 3.08 Å and half at 5.74 Å (3.4 μB on Fe), +1.9; half at 3.08 Å and all at 5.74 Å (3.4 μB on Fe), +2.0; all at 3.08 Å and all at 5.74 Å (3.4 μB on Fe), +12.2. With each relaxed and with the full k-points, this state lies 23 meV per Fe below parallel spins. The list leaves out further states, from +3.9 up.", "Band gap (MS2): 2.47 eV, indirect, from a point near k = (0.07, 0, −0.33) to a point near k = (0.26, 0, 0.37). At their nearest, the two edges' k-points lie 0.24 Å⁻¹ apart. The least direct gap is 2.49 eV, at a point near k = (0.21, 0, 0.37). Here k is in the reciprocal axes of the conventional cell."]}, "run_times": {"this_calculation": ["VASP, MS2 single point, 7 runs (20 atoms, 24 k-points, light settings): from 4.6 min to 14 min (spin-polarised) on 4 vCPUs (AMD EPYC), summing to 81 min.", "VASP, MS2 single point, 11 runs: from 3.9 min (20 atoms, 108 k-points) to 44 min (40 atoms, 54 k-points, spin-polarised) on 16 vCPUs (AMD EPYC), summing to 3.2 h.", "The learned potential PET-OMat, finite-difference Hessian to precondition DFT's relaxation, 2 runs (20 atoms): 11 to 13 s each on 4 vCPUs (AMD EPYC).", "VASP, MS2 relaxation, 2 runs (20 atoms, 24 k-points): 19 min (7 steps) and 23 min (spin-polarised, 5 steps) on 16 vCPUs (AMD EPYC).", "VASP, MS2 single point with band energies (20 atoms, 45 k-points, bands at 144 k-points): 12 min on 16 vCPUs (AMD EPYC).", "Together these used 72 vCPU-hours."]}}